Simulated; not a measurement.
{"formula": "Ag2MgCl5", "space_group": "C2/m", "property": "relaxed structure and formation energy", "method": {"name": "r²SCAN+rVV10", "program": "dft"}, "notes": ["The hull is built from a list of measured and predicted phases of these elements, in the same method. Most of those were relaxed by a learned potential and then loosely by DFT, which in a few left the potential's cell as it was.", "In our tests the cohesive energies of 22 transition metals missed by 0.4 eV per atom on average, and a compound carries its elements' errors in proportion.", "The states at the Fermi level are averaged over about 0.1 eV.", "A label such as Cl1 counts that element's sites, in the structure's order.", "The formation energy is relative to fcc Ag, hcp Mg and Cl₂ molecules.", "Our list of phases has no other structure of this formula, so none was compared."], "caution": "Some of these results are doubtful; see the notes after them.", "values": {"formation_energy_eV_per_atom": -1.166, "energy_above_hull_meV_per_atom": 70, "cohesive_energy_eV_per_atom": 3.0, "band_gap_eV": 0.0, "states_at_fermi_level_per_eV_per_atom": 0.33, "unenhanced_sommerfeld_coefficient_mJ_per_K2_per_mol_of_atoms": 0.79, "density_g_per_cm3": 3.73, "volume_Å3_per_atom": 23.2, "magnetic_order": "none", "dimensions_of_bonding": 3, "is_polar": false, "nearest_neighbours_Å": {"Mg–Cl": 2.45, "Ag–Cl": 2.51}, "neighbours": {"Ag": "6 Cl (2 at 2.51, 2 at 2.55 and 2 at 3.24 Å)", "Mg": "6 Cl (2 at 2.45, 2 at 2.48 and 2 at 2.52 Å) [MgCl₆ octahedron, angles 86 to 94°]", "Cl1": "2 Mg at 2.52 Å (180° apart) and 4 Ag at 3.24 Å", "Cl2": "1 Mg at 2.45 Å and 2 Ag at 2.55 Å", "Cl3": "1 Mg at 2.48 Å and 2 Ag at 2.51 Å"}, "shortest_distances_of_other_pairs_Å": {"Ag–Mg": 3.33}, "lowest_mixture_of_other_formulas": [{"formula": "MgCl2", "space_group": "R-3m", "share_of_atoms": 0.375, "formation_energy_eV_per_atom": -2.229, "structure_is_from": "the Materials Project"}, {"formula": "Ag3Cl5", "space_group": "C2/m", "share_of_atoms": 0.333, "formation_energy_eV_per_atom": -0.621, "structure_is_by_analogy": true}, {"formula": "Ag3Cl4", "space_group": "P-1", "share_of_atoms": 0.292, "formation_energy_eV_per_atom": -0.66, "structure_is_by_analogy": true}], "energy_above_that_mixture_meV_per_atom": 70}, "structure": {"cell": {"a": 9.634, "b": 8.669, "c": 5.042, "beta": 118.18}, "sites": [["Ag", "4e", 0.25, 0.25, 0], ["Mg", "2c", 0, 0, 0.5], ["Cl", "2a", 0, 0, 0], ["Cl", "4h", 0, 0.2829, 0.5], ["Cl", "4i", 0.2913, 0, 0.797]], "relaxed_in": "r²SCAN+rVV10", "before_relaxation": {"source": "a calculated one from the Alexandria database", "space_group": "Cm", "cell": {"a": 10.301, "b": 8.859, "c": 6.088, "beta": 125.01}, "sites": [["Ag", "4b", 0, 0.2277, 0], ["Mg", "2a", 0.209, 0, 0.8166], ["Cl", "2a", 0.171, 0, 0.3946], ["Cl", "2a", 0.507, 0, 0.1254], ["Cl", "2a", 0.933, 0, 0.6919], ["Cl", "4b", 0.2335, 0.2652, 0.9511]]}}, "notes_on_the_results": {"notes": ["DFT reaches this structure both by itself and after a learned potential has taken the relaxation's first steps. No distortion of lower symmetry was looked for, except any that an order of spins or orbitals brings, so the crystal may be unstable against one.", "The crystal's relaxation began in space group Cm with 8 atoms in the primitive cell, and ended within 0.03 Å of the higher symmetry of space group C2/m.", "Through its 6 Cl, Ag shares faces with 2 Mg, edges with 2 Ag, and corners with 6 Ag (Ag–Cl–Ag 96 to 180°) and 2 Mg. Through its 6 Cl, Mg shares faces with 4 Ag, and corners with 4 Ag and 2 Mg (Mg–Cl–Mg 180°).", "No lower state came from starting with parallel or opposed spins.", "By the formula's charges, there are holes on its Ag or its anions, which r²SCAN+rVV10 may spread too far. So the real crystal may have moments or a gap, as most other salts with such holes do in our calculations."], "on_the_method": {"known_error": "On compounds with a large volume per atom in our tests, it missed measured formation enthalpies by 0.06 eV per atom and volumes by 1.7% on average. Its competing phases and elements may have used any of our builds. Put on one zero, their energies agreed within 0.13 meV per atom in nine of ten, but about one magnetic run in fifty ended in another state."}}, "run_times": {"relaxation_and_ground_state": ["The learned potential PET-MAD, first guess at the structure, which DFT may not use (8 atoms): 14 s on 4 vCPUs (AMD EPYC).", "r²SCAN+rVV10 single point, 5 runs (8 atoms): from 6 s (175 k-points, light settings) to 20 s (45 k-points, spin-polarised) on 4 vCPUs, summing to 81 s.", "r²SCAN+rVV10 single point, 13 runs (spin-polarised, light settings): from 6 s (8 atoms, 175 k-points) to 18 s (16 atoms, 80 k-points) on 16 vCPUs, summing to 2.5 min.", "r²SCAN+rVV10 relaxation, 5 runs (8 atoms): from 7 s (90 k-points, 2 steps) to 28 s (500 k-points, 5 steps) on 16 vCPUs (Intel Xeon), summing to 94 s.", "r²SCAN+rVV10 single point with band energies (8 atoms, 256 k-points, bands at 374 k-points): 21 s on 16 vCPUs (Intel Xeon).", "Together these used 76 vCPU-minutes."]}}